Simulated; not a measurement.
{"film": "Pt", "face": "Pt(111)", "precursor": "Pt(MeCp)(CH3)3", "co_reactants": ["H2O"], "abbreviations": {"MeCpH": "1-methylcyclopentadiene, C6H8", "MeCp": "methylcyclopentadienyl, C6H7"}, "about": "A calculated cycle of thermal atomic layer deposition (ALD), in growth on one face of the film itself, so it says nothing of nucleation on another material. Its values are calculated, and use a measurement only where they say so. The precursor and the process may never have been tried, and volatility wasn't calculated. * marks an adsorbed species, (g) a gas and (s) a solid. Formulas show which atoms are joined, and no multiple bonds.", "caveat": "In rev-vdW-DF2's tests of this slab with Cl, CO and an adatom, a finer k-mesh than the energies' moved an energy of adsorption by up to 0.02 eV (1.5%), a wider cell (where the site was the same) by 0.03 eV (1.7%), and more held layers by 0.04 eV (2.7%), where the percentages are of those energies' mean size.", "series": ["Thermal ALD on Pt(111) with H2O, in which the metal's precursor changes", "Thermal ALD on Pt(111) from Pt(MeCp)(CH3)3, in which the co-reactant changes", "Thermal ALD from Pt(MeCp)(CH3)3 and H2O, in which the film or its face changes"], "conditions": "Pt(MeCp)(CH3)3 at 10 Pa for 2 s, then H2O at 100 Pa for 10 s, each followed by 5 s in vacuum.", "method": {"slab": "The slab was cut from the crystal at rev-vdW-DF2's lattice (a = 3.954 Å), and is 6.8 Å thick, with its lowest 50% of atoms held.", "dft": "Plane-wave PAW DFT in our DFT code. Each adsorbed fragment and each step was calculated alone on a slab about 11 to 14 Å wide. Learned potentials proposed poses and paths, and rev-vdW-DF2 gave the structures and the adsorbates' harmonic vibrations. r²SCAN+rVV10, optB88-vdW and RPBE are single points on those. optB88-vdW is close kin to rev-vdW-DF2, so their agreement shows little. RPBE has no dispersion, and can leave a molecule unbound on those structures, which acts as a false barrier to its landing, so its kinetics means little for bulky precursors.", "network": "The steps were listed by rule: the loss of each ligand, the scissions of small fragments, chosen transfers of H and of ligands, and the ways to volatile products. A step outside that list may be faster. A metal complex or silane that any of our cycles doses is taken only in the pose in which it lands, even where a step makes it on the face. Some have a form that is lower by 0.2 to about 2 eV, so such a step can be far too slow. A larger ligand breaks down only by the one or two routes that a rough search with the learned potential PET-MAD found easiest, and takes H in one order. That choice matters: for one Ru precursor, adding other cycles' carbon fragments cut the growth 7 to 600 times, and the precursor's own deposition thousands of times.", "rates": "Harmonic transition-state theory, on the adsorbates' own modes less a saddle's lowest, with those under 50 cm⁻¹ raised to that, and ideal gases with their full entropy. There's no tunnelling, and equivalent paths count once. Diffusion and a molecule's landing in its adsorbed state are assumed to have no barrier. An atom joins or leaves a solid, with no barrier, as a bare adatom. On a flat face a lone one usually lies well above the solid, so the last ligand may leave more easily at a real step or island. A metal atom can also do so with one of the face's O, as at a kink, and in a further run with one halogen. Either can give etching, which may or may not be real. Where DFT's layers of a compound film's own elements, or of Al or Zn, gather into islands, atoms also pass straight between those and the solids, which can speed etching as well as growth, though a step's values are a lone adatom's. Other atoms first have to leave theirs.", "simulation": "Our own mean-field rate equations, with 15 sites a nm² and nothing fitted to measurements, ran from the clean face for up to 100 cycles. Residues can go on building up for thousands, so even a growth that isn't marked as still changing may later fall, or stop. By-products never return, one with a metal, Si or B but no C or H leaves no faster than its vapour pressure in that functional allows (where it isn't also a reactant, and the calculated solids and 100 Pa of O2 can make it up; RPBE's is often many powers of ten above the others', and can give false etching), and the face keeps its structure. In a cycle, residues stay on top and block the face, and a solid that their chemical potentials favour is only noted. The precursor was also run by itself, on the steps that all its cycles on this face share, and once more with its metal's carbides, nitrides, oxides and phosphides free to grow and one atomic layer of the film within reach. Any carbon of its own can also become graphite, with no barrier, in a third such run, and in no other. In those three its own O, and its N except on a nitride, are crowded as its other fragments are. No other solid has a surface of its own, so the model can miss the growth of an oxide that ends a real window. The cycles ended sooner only where they repeated exactly, or were very slow to integrate. Any others are marked as still changing if their deposit varied by over 5% plus 0.005 atoms a nm² in the last 30, unless they swing. A swing's mean can depend on the time steps. Bare foreign adatoms that are under 1e-20 a site name no solid, unless the face also holds islands of them, or bare carbon chains.", "crowding": "A fragment's binding weakens as in DFT's layers of it, or of one with the same two or more atoms other than H, and steeply beyond the densest, which a small cell can make too sharp for a large ligand. Any other, and NH3, is raised by the layer's spreading pressure times its van der Waals footprint, and if it's volatile by at most its binding. Any attraction in DFT's layers is left out, unless single atoms gather into islands. A gas with a calculated vapour pressure counts as volatile above 1e-4 Pa, a sharp switch that can itself start or stop the growth. Only this cycle's own layers lend their curves, so another cycle on this face may crowd the same fragment differently. A molecule that may lie on top of the layer takes almost no room, so one that evaporates slowly can pile up past a layer. A metal complex's saddle is raised as its reactants are, and any other by the mean of its two sides. There are no hydrogen bonds between unlike species, so NH3 and H2O are hindered too much. In 5678 of our rev-vdW-DF2 calculations of a fragment or a saddle in a layer of another, made after this rule was chosen, the mean rise was 0.52 eV, and 0.80 eV by this rule, whose mean error was 0.50 eV (77% of the rises' mean size). 40% of those layers were of O, CO, Cl or F, and 75% on pure metals. A full layer can jam, since a step's products need their whole size in it, which can give a false lack of growth. Growth can be very sensitive to those sizes: making one residue 7% smaller cut one cycle's a hundredfold, and giving fragments that differ only in H their own sizes, in place of one, moved some onsets by over 200 K, in several functionals alike. The model also assumes that H crowds only H, that bare metal atoms crowd only each other, that a co-reactant's own O, N, halogen, Si, B, Al or Zn species crowd only each other (but for O beside a halide or oxide precursor), and that all the rest crowd each other. In DFT's layers those groups do crowd each other. The assumption stands in for a real layer's defects and for reactions on top of it, so the groups' amounts can add up to more than a real face holds. One further run has a single group. Where a layer was calculated in two cells, and its lone fragment binds more strongly in the wider one than in the narrower, that gain is left out, as is any smaller repulsion."}, "checks_against_measurements": ["This model missed our pass mark against published processes (70% of each outcome right, and temperatures within 50 K, better than guessing their median and 75% in order). So did an earlier version, whose cases guided its changes. It ran at its own doses, on flat faces, and is fitted to no case, but wasn't built blind to any. Growth counted, self-limited or not, at any temperature that the paper tried, unless one foreign solid stayed favoured. The figures are rev-vdW-DF2's. Its new cases are too few for a pass. Of 6 processes that grew the metal, it grew it in 3, but all of those are just old cases with one more dose. In 6 that grew an oxide or a nitride, it grew no metal, but nothing else either. For 7 precursors, its temperatures of decomposition were a mean 219 K from the published ones (42% of the absolute temperature; +162 K with its sign), or 120 K (23%; +40 K) if their carbon can become graphite, against 85 K for guessing their median. Many of the published ones are only upper bounds, and one is disputed. On the old cases, which are no test of the changes, it grew the metal in 19 of the 24 that did (RPBE in 4, and rev-vdW-DF2 in 2 if every adsorbate crowds every other), and wrongly in 3 of the 11 that didn't. It was off by 78 K (16%; +58 K) in 18 lowest reported temperatures of growth, against 47 K for guessing, and by 267 K (50%; +255 K) in 8 of decomposition, or 126 K (24%; +37 K) with graphite, against 86 K. Temperatures outside 50 to 650 °C count as those ends, and without graphite 9 of the 15 precursors didn't decompose below 650 °C. Most of the processes that grew the metal burn the ligands of Ru, Rh or Ir, and none confirms the model's growth from a chloride, or of a silicide or an aluminide.", "The model also missed our pass mark on published processes for Co, Cu, Ni, Pt, W and four nitrides, with no silicide or aluminide among them. They were listed beforehand, but the model was then changed after runs on closely related cycles, and a few weren't calculated. In rev-vdW-DF2 it grew the metal in 13 of 15 that did (7 if every adsorbate crowds every other, and 4 in RPBE), though two of those were only a Cu precursor's own decomposition. The count stayed at 13 until more of nitrogen's steps were added, which made it 14, but that came after these results had been seen, so the gain is no test. It grew the metal in just 2 of 12 more that had been set aside as poorer tests. It grew a conducting nitride in 2 of 10 that did, and only from 450 °C. Of 28 that gave an oxide, another nitride or nothing, it wrongly grew the conductor in 11 (4 with that crowding), and nothing in 14. With O₂ or O₃ as the only co-reactant, all 12 processes of Co, Cu, Ni and W really gave oxides, but it gave the metal in 7. It was off by a mean 122 K (23% of the absolute temperature; +89 K with its sign) in 11 lowest reported temperatures of growth, most of all on the nitrides, against 79 K for guessing their median. In 11 temperatures of decomposition, many only bounds and none on Cu or Ni, it was off by 264 K (51%; +264 K), or 135 K (26%; +84 K) with graphite, against 66 K. Those figures count as 650 °C the 2 that didn't grow below that, and the 7 that didn't decompose (1 with graphite).", "Against the tabulated enthalpies of 26 whole reactions of 12 precursors (halides, carbonyls and RuO₄), for each molecule of precursor, the mean absolute error was 1.57 eV (47% of the mean size) in rev-vdW-DF2, 1.59 (47%) in r²SCAN+rVV10, 1.94 (57%) in optB88-vdW and 1.76 (52%) in RPBE. Every one was too far uphill in every method, so the methods' spread doesn't show this error. VASP repeated three of them in all but RPBE, and was a further 0.05 to 0.36 eV uphill (2% to 13% of the error). In rev-vdW-DF2, 93 differences between them of over 0.3 eV (5.1 on average) were 15% off, and 95% had the right sign. So rev-vdW-DF2 missed our pass mark (0.5 eV and 15%). For 3 that burn two precursors' ligands, the mean absolute error was 5.53 eV (8.9% of the mean size) in rev-vdW-DF2, 4.46 (7.1%) in r²SCAN+rVV10, 5.67 (9.1%) in optB88-vdW and 4.88 (7.8%) in RPBE. So rev-vdW-DF2 missed our pass mark (the same).", "Against 15 barriers of small molecules on Ru, Rh, Ir and NiAl, derived from measurements (three are those of functionals that match molecular beams, one of them RPBE), the mean absolute error was 0.41 eV (46% of the mean size) in rev-vdW-DF2, 0.50 (55%) in r²SCAN+rVV10, 0.35 (39%) in optB88-vdW and 0.16 (18%) in RPBE. On average rev-vdW-DF2 put the 7 from the gas 0.56 eV (77%) too low, the 5 splittings on the surface 0.29 eV (31%) too low and the 3 recombinations 0.28 eV (22%) too high. In rev-vdW-DF2, 29 differences between them of over 0.2 eV (0.87 on average) were 58% off, and 86% had the right sign. So rev-vdW-DF2 missed our pass mark (0.2 eV and 25%, with differences under 50% off and 85% right in sign). RPBE met it. Trends between faces are barely tested. No measured case had a halogen, a precursor or a large ligand, or was on Mo or a silicide.", "Against 9 binding energies of H, O and small molecules on Ru, Rh and Ir, derived from measurements, the mean absolute error was 0.33 eV (29% of the mean size) in rev-vdW-DF2, 0.49 (43%) in r²SCAN+rVV10, 0.33 (29%) in optB88-vdW and 0.29 (25%) in RPBE. In rev-vdW-DF2, all of them were too strong. RPBE's error is mostly that of NH₃ and two alkanes, which it binds too weakly or not at all. In rev-vdW-DF2, 7 differences between them of over 0.2 eV (0.61 on average) were 25% off, and 100% had the right sign. So rev-vdW-DF2 missed our pass mark (0.2 eV and 25%, with differences under 50% off and 85% right in sign). Trends between faces are barely tested. No measured case had a halogen, a precursor or a large ligand, or was on Mo or a compound."], "this_network": {"fragments": 72, "steps": {"with a saddle": 99, "with no saddle on their lowest proposed path": 4, "with an estimated top": 3, "left out for want of a value": 1}, "layers": 11, "left_out": ["CH3OH* → CH3* + OH*"]}, "how_steps_are_given": "Each functional's list is the reaction energy and the barrier (electronic, in eV), and log10 of the rate constant per second at 200, 300 and 400 °C. All are for the bare face, and count from reactants that lie apart, so crowding changes them. A rate is the constant times each reactant's coverage, and a landing's is for one site at its dose's pressure. The bonds and the prefactor are rev-vdW-DF2's, and the prefactor goes with the electronic barrier at 300 °C. The lists of fastest steps rank only scissions, chosen transfers and desorption, and not additions or most other reverse steps, which may be faster.", "cycle": {"simulation": "rev-vdW-DF2's at 400 °C", "outcome": "self-limited growth, with solid C favoured", "its last cycle's balance for each Pt atom, to two figures, without traces but with side reactions, which an endless supply of gas can make huge": "Pt(MeCp)(CH3)3(g) + 11 H2O(g) → Pt(s) + 0.085 cyclo[C(CH2)CHCHCHCH](g) + 2.8 CO2(g) + 5.7 CO(g) + 19 H2(g)", "route": "One closed route along that cycle's net flows, for one unit of Pt. Others run beside it, so its net reaction needn't be the balance.", "net": {"reaction": "Pt(MeCp)(CH3)3(g) + 9 H2O(g) → Pt(s) + 9 CO(g) + 17 H2(g)", "electronic energy, and free energy at 200, 300 and 400 °C with each gas at 1 bar, in eV": {"rev-vdW-DF2": [14.98, 1.78, -0.24, -2.29], "r²SCAN+rVV10": [16.84, 3.64, 1.62, -0.43], "optB88-vdW": [13.94, 0.74, -1.28, -3.33], "RPBE": [13.73, 0.52, -1.49, -3.54]}, "agreement": "The functionals disagree on the sign at 300 °C, where they differ by up to 3.11 eV, or 269% of its mean size.", "by_other_methods": {"about": "Enthalpy at 298 K, partly from measurement. The gases and the solid's free atoms are in each method, in Gaussians, with rev-vdW-DF2's vibrations. The atoms condense by their elements' measured enthalpies of sublimation (CRC Handbook, 2000), and a compound forms from its elements in rev-vdW-DF2. It has no spin–orbit coupling, whose lowering of a heavy atom would put deposition further downhill. No rate or simulation uses it. Against the tabulated enthalpies of 12 reductions of gaseous halides and oxides by H₂, the mean absolute error was 0.46 eV (20% of the mean size) in ωB97M-V, 0.55 (23%) in ωB97M(2) and 0.35 (15%) in CCSD(T). So ωB97M-V missed our pass mark (0.5 eV and 15%). On the 26 reactions by which the slabs' methods were checked, the mean absolute error was 0.72 eV (21% of the mean size) in ωB97M-V, 0.85 (25%) in ωB97M(2) and 0.32 (9.4%) in CCSD(T). On the 3 that burn ligands, the mean absolute error was 1.68 eV (2.7% of the mean size) in ωB97M-V, 1.68 (2.7%) in ωB97M(2) and 0.32 (2.1%) in CCSD(T) (on the 1 that gave a value). No scored case had Rh or Ir.", "enthalpy_at_25_°C_eV": {"CCSD(T)": 10.24, "ωB97M-V": 10.36, "ωB97M(2)": 10.54}}}, "doses": [{"dose": "Pt(MeCp)(CH3)3", "sum": "Pt(MeCp)(CH3)3(g) → Pt(s) + CCHCHCHC* + CCHCHC* + 11/2 H2(g)", "steps": [{"step": "Pt(MeCp)(CH3)3(g) → Pt(MeCp)(CH3)3*", "rev-vdW-DF2": [-1.46, 0.0, 3.7, 3.6, 3.6], "r²SCAN+rVV10": [-1.87, 0.0, 3.7, 3.6, 3.6], "optB88-vdW": [-1.49, 0.0, 3.7, 3.6, 3.6], "RPBE": [0.25, 0.25, -5.0, -4.4, -4.0]}, {"step": "Pt(MeCp)(CH3)3* → Pt(CH3)3* + (MeCp)*", "rev-vdW-DF2": [-2.26, 0.48, 8.1, 8.9, 9.5], "r²SCAN+rVV10": [-2.55, 0.44, 8.6, 9.3, 9.8], "optB88-vdW": [-2.19, 0.44, 8.6, 9.3, 9.8], "RPBE": [-1.66, 6.4, 7.5, 8.3], "bonds_at_the_saddle": "Pt–C 3.25 Å", "log10_prefactor": 13.1}, {"step": "(MeCp)* → cyclo[C(CH2)CHCHCHCH]* + H*", "rev-vdW-DF2": [-0.33, 0.77, 6.5, 7.7, 8.6], "r²SCAN+rVV10": [-0.47, 0.73, 6.9, 8.0, 8.8], "optB88-vdW": [-0.24, 0.86, 5.5, 6.9, 7.9], "RPBE": [-0.11, 0.94, 4.6, 6.1, 7.2], "bonds_at_the_saddle": "C–H 1.46 Å", "log10_prefactor": 14.4}, {"step": "cyclo[C(CH2)CHCHCHCH]* → cyclo[C(CH2)CCHCHCH]* + H*", "rev-vdW-DF2": [0.83, 1.46, -1.2, 1.3, 3.0], "r²SCAN+rVV10": [0.72, 1.42, -0.8, 1.6, 3.3], "optB88-vdW": [0.95, 1.58, -2.5, 0.2, 2.1], "RPBE": [0.94, 1.59, -2.6, 0.1, 2.0], "bonds_at_the_saddle": "C–H 1.69 Å", "log10_prefactor": 14.1}, {"step": "cyclo[C(CH2)CCHCHCH]* → cyclo[C(CH)CCHCHCH]* + H*", "rev-vdW-DF2": [0.31, 0.97, 4.6, 6.2, 7.4], "r²SCAN+rVV10": [0.28, 1.0, 4.3, 5.9, 7.1], "optB88-vdW": [0.33, 0.98, 4.4, 6.1, 7.2], "RPBE": [0.2, 0.88, 5.6, 7.0, 8.0], "bonds_at_the_saddle": "C–H 1.54 Å", "log10_prefactor": 14.7}, {"step": "cyclo[C(CH)CCHCHCH]* → CHCCHCHCHC*", "rev-vdW-DF2": [-0.51, 0.99, 3.4, 5.2, 6.5], "r²SCAN+rVV10": [-0.51, 1.03, 3.0, 4.9, 6.2], "optB88-vdW": [-0.55, 1.01, 3.2, 5.0, 6.3], "RPBE": [-0.69, 0.97, 3.6, 5.4, 6.6], "bonds_at_the_saddle": "C–C 2.02 Å", "log10_prefactor": 13.9}, {"step": "CHCCHCHCHC* → CCHCHCHC* + CH*", "rev-vdW-DF2": [-0.51, 1.11, 1.9, 3.9, 5.3], "r²SCAN+rVV10": [-0.69, 1.06, 2.4, 4.3, 5.6], "optB88-vdW": [-0.43, 1.19, 1.0, 3.2, 4.7], "RPBE": [-0.38, 1.2, 0.9, 3.1, 4.6], "bonds_at_the_saddle": "C–C 1.91 Å", "log10_prefactor": 13.6}, {"step": "Pt(CH3)3* → Pt(CH3)2* + CH3*", "rev-vdW-DF2": [-0.18, 0.66, 6.1, 7.2, 8.0], "r²SCAN+rVV10": [-0.26, 0.62, 6.6, 7.6, 8.3], "optB88-vdW": [-0.16, 0.71, 5.6, 6.8, 7.7], "RPBE": [-0.17, 0.88, 3.8, 5.3, 6.4], "bonds_at_the_saddle": "Pt–C 2.17 Å", "log10_prefactor": 13.0}, {"step": "Pt(CH3)2* → Pt(CH3)* + CH3*", "note": "Its lowest proposed path had no saddle. Any further barrier is the height of a pose on that path over the lowest one.", "rev-vdW-DF2": [-0.04, 0.41, 8.5, 9.1, 9.6], "r²SCAN+rVV10": [-0.14, 0.34, 9.2, 9.8, 10.2], "optB88-vdW": [-0.01, 0.45, 8.0, 8.8, 9.3], "RPBE": [0.06, 0.61, 6.4, 7.4, 8.2], "log10_prefactor": 12.8}, {"step": "Pt(CH3)* → Pt* + CH3*", "note": "Its lowest proposed path had no saddle. Any further barrier is the height of a pose on that path over the lowest one.", "rev-vdW-DF2": [0.22, 5.6, 6.7, 7.5], "r²SCAN+rVV10": [0.2, 5.6, 6.8, 7.6], "optB88-vdW": [0.18, 5.6, 6.8, 7.5], "RPBE": [0.38, 0.86, 3.3, 4.8, 5.9], "log10_prefactor": 12.4}, {"step": "CH3* → CH2* + H*", "times": "3", "rev-vdW-DF2": [0.09, 0.7, 5.6, 6.7, 7.5], "r²SCAN+rVV10": [-0.02, 0.63, 6.4, 7.3, 8.0], "optB88-vdW": [0.22, 0.83, 4.2, 5.6, 6.5], "RPBE": [0.28, 0.88, 3.7, 5.2, 6.2], "bonds_at_the_saddle": "C–H 1.54 Å", "log10_prefactor": 12.9}, {"step": "CH2* → CH* + H*", "times": "3", "rev-vdW-DF2": [-0.62, 0.18, 12.1, 12.3, 12.4], "r²SCAN+rVV10": [-0.77, 0.08, 13.0, 13.1, 13.1], "optB88-vdW": [-0.5, 0.28, 11.0, 11.3, 11.6], "RPBE": [-0.52, 0.27, 11.2, 11.5, 11.7], "bonds_at_the_saddle": "C–H 1.35 Å", "log10_prefactor": 13.9}, {"step": "CH* → C* + H*", "times": "3", "rev-vdW-DF2": [0.46, 1.2, 1.6, 3.6, 5.1], "r²SCAN+rVV10": [0.29, 1.1, 2.6, 4.5, 5.8], "optB88-vdW": [0.55, 1.3, 0.5, 2.8, 4.4], "RPBE": [0.61, 1.36, -0.1, 2.2, 3.9], "bonds_at_the_saddle": "C–H 1.54 Å", "log10_prefactor": 14.2}, {"step": "CH* + C* → CHC*", "rev-vdW-DF2": [0.85, 1.52, -3.2, -0.4, 1.6], "r²SCAN+rVV10": [1.0, 1.57, -3.8, -0.9, 1.2], "optB88-vdW": [0.84, 1.59, -4.0, -1.1, 1.0], "RPBE": [0.84, 1.65, -4.6, -1.5, 0.6], "bonds_at_the_saddle": "C–C 1.52 Å", "log10_prefactor": 13.0}, {"step": "CHC* + H* → C2H2*", "rev-vdW-DF2": [-0.66, 5.6, 6.9, 7.7], "r²SCAN+rVV10": [-0.5, 0.74, 4.6, 6.0, 7.0], "optB88-vdW": [-0.78, 0.61, 5.9, 7.1, 8.0], "RPBE": [-0.79, 0.6, 6.1, 7.2, 8.0], "bonds_at_the_saddle": "C–H 1.58 Å", "log10_prefactor": 12.5}, {"step": "C2H2* + C* → CHCHC*", "rev-vdW-DF2": [0.11, 1.41, -1.6, 1.0, 2.8], "r²SCAN+rVV10": [0.22, 1.59, -3.5, -0.6, 1.5], "optB88-vdW": [0.08, 1.36, -1.1, 1.4, 3.2], "RPBE": [0.05, 1.35, -0.9, 1.5, 3.3], "bonds_at_the_saddle": "C–C 2.11 Å", "log10_prefactor": 13.4}, {"step": "CHCHC* + C* → CCHCHC*", "rev-vdW-DF2": [-0.48, 1.35, -1.1, 1.4, 3.2], "r²SCAN+rVV10": [-0.31, 1.56, -3.3, -0.5, 1.5], "optB88-vdW": [-0.5, 1.33, -0.9, 1.5, 3.3], "RPBE": [-0.54, 1.31, -0.7, 1.7, 3.4], "bonds_at_the_saddle": "C–C 2.19 Å", "log10_prefactor": 13.3}, {"step": "2 H* → H2*, with no saddle by assumption", "times": "11/2", "note": "Many starts of H2* fell apart as they relaxed on the learned potential PET-MAD, so the simulation lets it split and rejoin with no saddle, beside any path that has one. DFT didn't test that.", "reaction_energy_eV": {"rev-vdW-DF2": 0.86, "r²SCAN+rVV10": 1.13, "optB88-vdW": 0.69, "RPBE": 0.65}}, {"step": "H2* → H2(g)", "times": "11/2", "rev-vdW-DF2": [0.06, 0.06, 11.6, 11.6, 11.5], "r²SCAN+rVV10": [0.08, 0.08, 11.4, 11.4, 11.3], "optB88-vdW": [0.07, 0.07, 11.5, 11.5, 11.4], "RPBE": [-0.04, 0.0, 12.7, 12.4, 12.3], "log10_prefactor": 12.1}, {"step": "Pt* → Pt(s)", "reaction_energy_eV": {"rev-vdW-DF2": -1.16, "r²SCAN+rVV10": -1.13, "optB88-vdW": -1.11, "RPBE": -1.03}}]}, {"dose": "H2O", "sum": "CCHCHCHC* + CCHCHC* + 9 H2O(g) → 9 CO(g) + 23/2 H2(g)", "steps": [{"step": "CCHCHCHC* → CHCHCHC* + C*", "rev-vdW-DF2": [0.67, 1.64, -4.7, -1.7, 0.4], "r²SCAN+rVV10": [0.42, 1.47, -2.9, -0.3, 1.6], "optB88-vdW": [0.72, 1.75, -5.9, -2.7, -0.4], "RPBE": [0.83, 1.87, -7.1, -3.7, -1.3], "bonds_at_the_saddle": "C–C 2.22 Å", "log10_prefactor": 12.7}, {"step": "CHCHCHC* → CCHCHC* + H*", "rev-vdW-DF2": [-0.17, 0.46, 9.1, 9.7, 10.2], "r²SCAN+rVV10": [-0.39, 0.29, 10.9, 11.2, 11.5], "optB88-vdW": [0.06, 0.71, 6.5, 7.6, 8.4], "RPBE": [0.11, 0.77, 5.8, 7.1, 7.9], "bonds_at_the_saddle": "C–H 1.51 Å", "log10_prefactor": 13.8}, {"step": "CCHCHC* → CHCHC* + C*", "times": "2", "rev-vdW-DF2": [0.48, 1.83, -5.7, -2.4, 0.0], "r²SCAN+rVV10": [0.31, 1.87, -6.2, -2.8, -0.3], "optB88-vdW": [0.5, 1.83, -5.7, -2.4, 0.0], "RPBE": [0.54, 1.85, -6.0, -2.6, -0.2], "bonds_at_the_saddle": "C–C 2.19 Å", "log10_prefactor": 13.7}, {"step": "CHCHC* → C2H2* + C*", "times": "2", "rev-vdW-DF2": [-0.11, 1.31, -0.1, 2.3, 3.9], "r²SCAN+rVV10": [-0.22, 1.37, -0.7, 1.8, 3.5], "optB88-vdW": [-0.08, 1.28, 0.2, 2.5, 4.1], "RPBE": [-0.05, 1.3, 0.0, 2.3, 4.0], "bonds_at_the_saddle": "C–C 2.11 Å", "log10_prefactor": 13.8}, {"step": "C2H2* → 2 CH*", "times": "2", "note": "Its lowest proposed path had no saddle. Any further barrier is the height of a pose on that path over the lowest one.", "rev-vdW-DF2": [-0.65, 0.93, 3.4, 5.0, 6.2], "r²SCAN+rVV10": [-0.79, 0.89, 3.8, 5.3, 6.5], "optB88-vdW": [-0.61, 0.97, 3.0, 4.7, 5.9], "RPBE": [-0.66, 0.95, 3.2, 4.8, 6.0], "log10_prefactor": 13.2}, {"step": "H2O(g) → H2O*", "times": "9", "rev-vdW-DF2": [-0.4, 0.0, 5.3, 5.2, 5.2], "r²SCAN+rVV10": [-0.54, 0.0, 5.3, 5.2, 5.2], "optB88-vdW": [-0.41, 0.0, 5.3, 5.2, 5.2], "RPBE": [0.01, 0.01, 2.9, 3.2, 3.4]}, {"step": "H2O* → OH* + H*", "times": "9", "rev-vdW-DF2": [0.59, 0.89, 3.5, 4.9, 5.8], "r²SCAN+rVV10": [0.45, 0.9, 3.4, 4.8, 5.8], "optB88-vdW": [0.66, 0.91, 3.3, 4.7, 5.7], "RPBE": [0.82, 1.0, 2.4, 3.9, 5.0], "bonds_at_the_saddle": "O–H 1.67 Å", "log10_prefactor": 12.7}, {"step": "CH* → C* + H*", "times": "4", "values": "as above"}, {"step": "OH* + C* → COH*", "times": "9", "rev-vdW-DF2": [-1.29, 0.71, 5.7, 7.0, 7.9], "r²SCAN+rVV10": [-1.1, 0.84, 4.3, 5.8, 6.9], "optB88-vdW": [-1.31, 0.71, 5.7, 7.0, 8.0], "RPBE": [-1.55, 0.61, 6.8, 7.9, 8.7], "bonds_at_the_saddle": "C–O 2.21 Å", "log10_prefactor": 13.3}, {"step": "COH* → CO* + H*", "times": "9", "rev-vdW-DF2": [-0.48, 0.95, 4.2, 5.7, 6.8], "r²SCAN+rVV10": [-0.52, 1.0, 3.7, 5.3, 6.4], "optB88-vdW": [-0.47, 0.98, 3.9, 5.5, 6.6], "RPBE": [-0.48, 1.01, 3.6, 5.2, 6.4], "bonds_at_the_saddle": "O–H 1.31 Å", "log10_prefactor": 14.1}, {"step": "CO* → CO(g)", "times": "9", "rev-vdW-DF2": [1.92, 1.92, -3.7, -0.2, 2.2], "r²SCAN+rVV10": [2.15, 2.15, -6.1, -2.2, 0.5], "optB88-vdW": [1.82, 1.82, -2.6, 0.7, 2.9], "RPBE": [1.41, 1.41, 1.8, 4.3, 6.0], "log10_prefactor": 16.7}, {"step": "2 H* → H2*, with no saddle by assumption", "times": "23/2", "values": "as above"}, {"step": "H2* → H2(g)", "times": "23/2", "values": "as above"}]}]}, "competing_reactions": {"fastest_steps_of_each_reactant_and_ligand": {"Pt(MeCp)(CH3)3*": [{"step": "Pt(MeCp)(CH3)3* → Pt(CH3)3* + (MeCp)*", "values": "as above"}, {"step": "Pt(MeCp)(CH3)3* + H* → Pt(CH3)3* + MeCpH*", "note": "Its top isn't a converged saddle, but is held where a learned potential's was.", "rev-vdW-DF2": [-2.1, 5.7, 7.1, 8.0], "r²SCAN+rVV10": [-2.27, 0.72, 6.2, 7.4, 8.3], "optB88-vdW": [-2.15, 0.8, 5.3, 6.7, 7.7], "RPBE": [-1.64, 1.05, 2.6, 4.5, 5.8], "log10_prefactor": 13.8}, {"step": "Pt(MeCp)(CH3)3* → Pt(cyclo[C(CH2)CHCHCHCH])(CH3)3* + H*", "rev-vdW-DF2": [-1.36, 0.82, 5.7, 7.0, 8.0], "r²SCAN+rVV10": [-1.67, 0.84, 5.5, 6.9, 7.9], "optB88-vdW": [-1.22, 0.84, 5.5, 6.9, 7.8], "RPBE": [-0.23, 0.97, 4.1, 5.7, 6.9], "bonds_at_the_saddle": "C–H 1.68 Å", "log10_prefactor": 14.3}, {"step": "Pt(MeCp)(CH3)3* → Pt(MeCp)(CH3)3(g)", "rev-vdW-DF2": [1.46, 1.46, 3.3, 6.0, 7.8], "r²SCAN+rVV10": [1.87, 1.87, -0.9, 2.5, 4.8], "optB88-vdW": [1.49, 1.49, 3.1, 5.8, 7.6], "RPBE": [-0.25, 0.0, 13.0, 13.1, 13.1], "log10_prefactor": 18.9}], "H2O*": [{"step": "H2O* → H2O(g)", "rev-vdW-DF2": [0.4, 0.4, 11.0, 11.5, 11.9], "r²SCAN+rVV10": [0.54, 0.54, 9.5, 10.3, 10.8], "optB88-vdW": [0.41, 0.41, 10.9, 11.5, 11.8], "RPBE": [-0.01, 0.0, 13.0, 13.1, 13.1], "log10_prefactor": 15.1}, {"step": "H2O* + O* → 2 OH*", "rev-vdW-DF2": [0.62, 0.62, 5.1, 6.2, 7.1], "r²SCAN+rVV10": [0.6, 0.6, 5.3, 6.4, 7.2], "optB88-vdW": [0.62, 0.62, 5.0, 6.2, 7.1], "RPBE": [0.71, 0.71, 4.1, 5.4, 6.4], "bonds_at_the_saddle": "O–H 1.18 Å, H–O 1.24 Å", "log10_prefactor": 11.7}, {"step": "H2O* → OH* + H*", "values": "as above"}], "CH3*": [{"step": "CH3* → CH2* + H*", "values": "as above"}, {"step": "CH3* → CH3(g)", "rev-vdW-DF2": [2.28, 2.28, -7.2, -3.2, -0.5], "r²SCAN+rVV10": [2.24, 2.24, -6.8, -2.9, -0.2], "optB88-vdW": [2.25, 2.25, -6.9, -3.0, -0.3], "RPBE": [1.75, 1.75, -1.6, 1.4, 3.5], "log10_prefactor": 16.8}], "(MeCp)*": [{"step": "(MeCp)* → cyclo[C(CH2)CHCHCHCH]* + H*", "values": "as above"}]}, "the_precursor_alone": {"about": "One dose and purge of the precursor on the clean face at 400 °C, in rev-vdW-DF2's simulation.", "gases_given_off_less_taken_up_per_nm2": {"H2(g)": 12, "Pt(MeCp)(CH3)3(g)": -2.4, "CH4(g)": 0.35, "cyclo[C(CH2)CHCHCHCH](g)": 0.07}, "left_on_each_nm2": {"CCHCHCHC*": 3.4, "CCHCHC*": 1.1}, "one_of_its_routes": "Pt(MeCp)(CH3)3(g) → Pt(s) + CCHCHCHC* + CCHCHC* + 11/2 H2(g)", "steps": [{"step": "Pt(MeCp)(CH3)3(g) → Pt(MeCp)(CH3)3*", "values": "as above"}, {"step": "Pt(MeCp)(CH3)3* → Pt(CH3)3* + (MeCp)*", "values": "as above"}, {"step": "(MeCp)* → cyclo[C(CH2)CHCHCHCH]* + H*", "values": "as above"}, {"step": "cyclo[C(CH2)CHCHCHCH]* → cyclo[C(CH2)CCHCHCH]* + H*", "values": "as above"}, {"step": "cyclo[C(CH2)CCHCHCH]* → cyclo[C(CH)CCHCHCH]* + H*", "values": "as above"}, {"step": "cyclo[C(CH)CCHCHCH]* → CHCCHCHCHC*", "values": "as above"}, {"step": "CHCCHCHCHC* → CCHCHCHC* + CH*", "values": "as above"}, {"step": "Pt(CH3)3* → Pt(CH3)2* + CH3*", "values": "as above"}, {"step": "Pt(CH3)2* → Pt(CH3)* + CH3*", "values": "as above"}, {"step": "Pt(CH3)* → Pt* + CH3*", "values": "as above"}, {"step": "CH3* → CH2* + H*", "times": "3", "values": "as above"}, {"step": "CH2* → CH* + H*", "times": "3", "values": "as above"}, {"step": "CH* → C* + H*", "times": "3", "values": "as above"}, {"step": "CH* + C* → CHC*", "values": "as above"}, {"step": "CHC* + H* → C2H2*", "values": "as above"}, {"step": "C2H2* + C* → CHCHC*", "values": "as above"}, {"step": "CHCHC* + C* → CCHCHC*", "values": "as above"}, {"step": "2 H* → H2*, with no saddle by assumption", "times": "11/2", "values": "as above"}, {"step": "H2* → H2(g)", "times": "11/2", "values": "as above"}, {"step": "Pt* → Pt(s)", "values": "as above"}]}, "by_thermodynamics": {"about": "Each reactant's most favourable overall reaction by itself or with the film, whatever its rate, among the calculated solids and this network's gases, by rev-vdW-DF2's free energy at 300 °C.", "Pt(MeCp)(CH3)3": {"reaction": "Pt(MeCp)(CH3)3(g) → Pt(s) + 5 C(s) + 4 CH4(g)", "electronic energy, and free energy at 200, 300 and 400 °C with each gas at 1 bar, in eV": {"rev-vdW-DF2": [-4.86, -6.52, -6.84, -7.13], "r²SCAN+rVV10": [-4.99, -6.66, -6.97, -7.27], "optB88-vdW": [-4.93, -6.59, -6.9, -7.2], "RPBE": [-4.33, -6.0, -6.31, -6.61]}, "agreement": "The functionals agree on the sign at 300 °C, where they differ by up to 0.66 eV, or 10% of its mean size."}, "H2O": "none"}, "decomposition_in_the_gas": {"method": "Single points in Gaussian bases in our DFT code, on PBE0-D3(BJ) structures, for the single steps that a search with the learned potential OrbMol-v2 found likeliest. Saddles have transition-state theory's rates, and bonds that break without one a ceiling, from rejoining at every collision. The rates are for 10 Pa of the vapour in 100 Pa of N2, and are forward ones alone, so less is lost where the products rejoin. Surfaces, chains and routes of several steps aren't counted, and can be far faster. Against 5 measured rates of silanes' and aluminium alkyls' eliminations at high pressure, the rates were off by a mean factor of 18.1 in ωB97M-V, 19.8 in PBE0-D3(BJ) and 86.0 in r²SCAN-D4. As free-energy barriers, in ωB97M-V, 8 differences between them of over 0.2 eV (0.68 on average) were 29% off, and 100% had the right sign. So ωB97M-V missed our pass mark (tenfold, with differences under 50% off and 85% right in sign). No transition metal's rate was checked, nor the slowing at low pressure. These rates aren't in the simulation.", "Pt(MeCp)(CH3)3": {"fastest_at_400_°C": "Pt(MeCp)(CH3)3 → Pt(MeCp)(CH3)2 + CH3", "doubts": ["The total lacks Pt(MeCp)(CH3)3 → Pt(MeCp)(CH2)(CH3) + CH4, which has no rate but may be faster."], "log10 of a ceiling on the calculated channels' forward rate per second at 200, 300 and 400 °C": {"ωB97M-V": [-5.0, -0.8, 2.1], "PBE0-D3(BJ)": [-4.4, -0.4, 2.5], "r²SCAN-D4": [-3.2, 0.7, 3.4], "ωB97M(2)": [-6.5, -2.1, 1.0], "CCSD(T)": [-6.0, -1.7, 1.4]}}, "H2O": {"fastest_at_400_°C": "H2O → OH + H", "log10 of a ceiling on the calculated channels' forward rate per second at 200, 300 and 400 °C": {"ωB97M-V": [-45.4, -36.0, -29.4], "PBE0-D3(BJ)": [-44.1, -35.0, -28.5], "r²SCAN-D4": [-44.1, -34.9, -28.5], "ωB97M(2)": [-45.7, -36.3, -29.6], "CCSD(T)": [-45.7, -36.3, -29.6]}}}}, "simulated_growth": {"about": "Simulated every 25 °C. Growth is the metal's atoms a nm² in the last cycle, and counts from 0.15. It's unlimited, as in chemical vapour deposition, if it's over 30 or if a dose of the precursor by itself still deposits over a quarter as much after 200 to 1,900 s of it, on the shared steps, which lack any traps or routes that this cycle's add. That deposit may then still be changing, by tenfold or more. What one reactant deposits otherwise is named at about that share, and etching is a net loss of the metal. Such rates assume an endless supply of gas. Self-limited growth needn't be saturated, since the cycle may clear the residues that stop a reactant by itself. A window is where growth is self-limited, the metal's share of the deposit is within 9 at.% of the film's, the precursor doesn't go on depositing with its residues, and no foreign solid is named. One is named only if it's favoured at the end of every dose (in unlimited growth, of the precursor's), among the elements and the incomplete set of compounds, nearly all binary, that were calculated. The face also has to hold over one atom a nm² of each of its foreign elements, even if only in whole ligands, so a solid may be favoured within a window too. Of several, the one that gains most for each of its atoms is named, though another may be more stable. Where the cycles swing, and no solid passes that test in all of them, one that passes it in over half of them is named. All four functionals put every checked deposition from a halide, a carbonyl or RuO4 too far uphill, by about half of its enthalpy's mean size, so a lack of growth, or etching, may be false even where they agree.", "doubt": "The precursor's carbon has no sink in the model's main runs, so any that stays shuts the face, and limits the growth by assumption. A lack of deposition by the precursor alone, or a window's upper end, is therefore no sign that it's stable. In the other limit, if its carbon can also become graphite with no barrier, which may be too easy, the precursor alone first goes on depositing at 425 °C in rev-vdW-DF2. Only bare C atoms and chains become graphite, so any other fragments can jam the face, and delay that by over 100 K. At 450 °C in r²SCAN+rVV10 the cycles don't settle, but swing, and their mean is given. Such swings need the model's uniform layer, and may not be real.", "rev-vdW-DF2": {"outcomes": {"50 to 350 °C": "no growth of Pt, with solid C favoured", "375 to 425 °C": "self-limited growth, with solid C favoured", "450 to 650 °C": "self-limited growth"}, "°C": [100, 150, 200, 250, 300, 350, 400], "Pt in a cycle": [0, 0, 0, 0, 0, 0.1, 0.86], "Pt from the precursor alone, with no sink for its carbon": [0, 0.0052, 0, 0, 0, 0, 0], "Pt from the precursor alone, if its residues can form solids, and its carbon graphite, with no barrier": [0.006, 0.0087, 0, 0, 0, 0, 0.029], "C left in broken ligands by its first dose": [10, 10, 12, 17, 20, 20, 21], "at_350_°C_where_the_cycles_give_no_growth": {"left_on_each_nm2": {"CCHCHC*": 2.5, "CCHCHCHC*": 1.9, "O*": 0.16, "C*": 0.066}, "most_limiting_step": "H2* → H2(g), in the dose and purge of H2O. Its barrier on the bare face is 0.06 eV. Made ten times faster both ways, it raises the growth a few cycles later from 0.1 to 0.18, the most of 32 tried that pile up no residue. Over the last 20 of 200 more cycles the mean growth is 0.18 with that haste, and 0.1 without."}}, "r²SCAN+rVV10": {"outcomes": {"50 to 425 °C": "no growth of Pt, with solid C favoured", "450 to 650 °C": "self-limited growth"}, "°C": [100, 150, 200, 250, 300, 350, 400], "Pt in a cycle": [0, 0, 0, 0, 0, 0, 0], "Pt from the precursor alone, with no sink for its carbon": [0, 0, 0, 0, 0, 0, 0], "Pt from the precursor alone, if its residues can form solids, and its carbon graphite, with no barrier": [0.011, 0.0058, 0, 0, 0, 0, 0], "still_changing_in_the_last_cycle": "425 °C", "where_the_layer_swings_from_cycle_to_cycle_so_that_the_last_ones'_mean_is_given": "450 °C", "C left in broken ligands by its first dose": [11, 11, 13, 16, 20, 20, 20], "at_400_°C_where_the_cycles_give_no_growth": {"left_on_each_nm2": {"O*": 2.8, "CCHCHC*": 2.6, "CCHCHCHC*": 1.9}, "most_limiting_step": "Pt(MeCp)(CH3)3* → Pt(CH3)3* + (MeCp)*, in the dose and purge of Pt(MeCp)(CH3)3. Its barrier on the bare face is 0.44 eV. Made ten times faster both ways, it raises the growth a few cycles later from 0.0026 to 0.02, the most of 28 tried that pile up no residue. Over the last 20 of 200 more cycles the mean growth is 0.013 with that haste, and 0.0017 without."}}, "optB88-vdW": {"outcomes": {"50 to 350 °C": "no growth of Pt, with solid C favoured", "375 to 425 °C": "self-limited growth, with solid C favoured", "450 to 650 °C": "self-limited growth"}, "°C": [100, 150, 200, 250, 300, 350, 400], "Pt in a cycle": [0.0091, 0.013, 0, 0, 0, 0.04, 0.72], "Pt from the precursor alone, with no sink for its carbon": [0.0076, 0.014, 0, 0, 0, 0, 0], "Pt from the precursor alone, if its residues can form solids, and its carbon graphite, with no barrier": [0.0076, 0.015, 0.0089, 0.044, 0.026, 0.029, 1.4], "still_changing_in_the_last_cycle": "150 °C", "earlier_cycles_that_did_grow_where_the_last_doesn't,_if_ten_or_more": {"200 °C": 12}, "C left in broken ligands by its first dose": [10, 11, 13, 14, 20, 21, 22], "at_350_°C_where_the_cycles_give_no_growth": {"left_on_each_nm2": {"CCHCHCHC*": 4.3, "O*": 1.3, "CCHCHC*": 0.13}, "most_limiting_step": "OH* + C* → COH*, in the dose and purge of Pt(MeCp)(CH3)3. Its barrier on the bare face is 0.71 eV. Made ten times faster both ways, it raises the growth a few cycles later from 0.039 to 0.1, the most of 21 tried that pile up no residue. Over the last 20 of 200 more cycles the mean growth is 0.085 with that haste, and 0.032 without."}}, "RPBE": {"outcomes": {"50 to 650 °C": "no growth of Pt"}, "°C": [100, 150, 200, 250, 300, 350, 400], "Pt in a cycle": [0, 0, 0, 0, 0, 0, 0], "Pt from the precursor alone, with no sink for its carbon": [0, 0, 0, 0, 0, 0, 0], "Pt from the precursor alone, if its residues can form solids, and its carbon graphite, with no barrier": [0, 0, 0, 0, 0, 0, 0], "C left in broken ligands by its first dose": [0, 0, 0, 0, 0, 0, 0], "at_400_°C_where_the_cycles_give_no_growth": {"left_on_each_nm2": {"O*": 0.097}, "most_limiting_step": "Pt(MeCp)(CH3)3* → Pt(MeCp)(CH3)2* + CH3*, in the dose and purge of Pt(MeCp)(CH3)3. Its barrier on the bare face is 0.32 eV. Made ten times faster both ways, it raises the growth a few cycles later from 8.3e-07 to 7.7e-06, the most of 27 tried that pile up no residue. Over the last 20 of 200 more cycles the mean growth is 7.7e-06 with that haste, and 8.3e-07 without."}}, "rev-vdW-DF2, if every adsorbate crowds every other": {"50 to 350 °C": "no growth of Pt, with solid C favoured", "375 to 400 °C": "self-limited growth, with solid C favoured", "425 to 500 °C": "no growth of Pt, with solid C favoured", "525 to 650 °C": "self-limited growth, with solid C favoured"}}, "one_simulated_cycle": {"about": "Cycle 6 of rev-vdW-DF2's simulation at 400 °C, on each nm². Only the largest amounts are given.", "doses": [{"dose": "Pt(MeCp)(CH3)3", "gases_given_off_less_taken_up": {"H2(g)": 4.1, "Pt(MeCp)(CH3)3(g)": -0.86, "cyclo[C(CH2)CHCHCHCH](g)": 0.073, "CH4(g)": 0.012}, "left_after_its_purge": {"CCHCHCHC*": 2.7, "CCHCHC*": 1.7}}, {"dose": "H2O", "gases_given_off_less_taken_up": {"H2(g)": 12, "H2O(g)": -9.7, "CO(g)": 4.9, "CO2(g)": 2.4}, "left_after_its_purge": {"CCHCHC*": 2.3, "C*": 0.9, "CCHCHCHC*": 0.58}}]}, "simulated_window_up_to_400_°C": {"rev-vdW-DF2": "none", "r²SCAN+rVV10": "none", "optB88-vdW": "none", "RPBE": "none", "agreement": "No functional has one.", "rev-vdW-DF2, if every adsorbate crowds every other": "none", "rev-vdW-DF2, if the steps whose tops weren't found have no barrier": "none", "self-limited growth, without the window's other conditions": {"rev-vdW-DF2": "375 to 400 °C", "r²SCAN+rVV10": "none", "optB88-vdW": "375 to 400 °C", "RPBE": "none"}}}